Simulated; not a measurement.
{"material": "amorphous SiO₂/largely crystalline HfO₂ with an oxide layer of 75% Tl and 25% Lu", "family": "dipole layers between amorphous silica and largely crystalline hafnia", "design": {"dopant": "Tl", "codopant": "Lu", "share": 25}, "added_cations_1e14_per_cm2": {"Lu": 1.81, "Tl": 5.44}, "method": "Learned potentials made this structure. NEP89 quenched the two films, and PET-MAD relaxed them, and then, with every mass set to 25 u, melted the middle of the stack at 5000 K, held it at 3200 K for 4.5 ps, cooled it to 1400 K in 9 ps and then to 100 K, and relaxed it. r²SCAN at 500 eV (PAW, Γ point, dipole correction) then relaxed it for up to 12 steps, towards 0.12 eV/Å. Atoms tagged 0 stayed where the potentials put them, and those tagged 2 moved as one body. The undoped stacks' and crystalline oxides' values were calculated beforehand in the DFT code, with the same PAW files. A threshold shift is the vacuum step of a blank, which is the same stack with a layer of HfO₂, less this stack's.", "check_against_measurements": "This method missed its check: for six elements, differences between mean shifts were 0.32 V off, where 0.25 was allowed and predicting no change gives 0.44. That supports a large change's direction, and not its size. The other quantities are unchecked. No measured shift was compared for Lu. No measured shift was compared for Tl.", "limits": "There is no silicon channel, gate metal or fixed charge, and the layer was put at the interface by hand. The potentials have no explicit long-range electrostatics. PET-MAD's energies favour large dipoles more than r²SCAN's do, so it probably exaggerates differences between layers. The slab's free faces can set its gap. The melt's height is fixed by an assumed volume for each oxide, which the added thickness mostly repeats.", "note": "This is one small glass. Its step scatters from glass to glass by 0.6 to 1.2 V, depending on the layer, so only the mean of many is a prediction. A state's shares are as the DFT code divides it among the atoms, and another division would give other shares.", "zero_of_the_shifts": "The blank only adds HfO₂ to HfO₂, which should shift nothing, yet its vacuum step lies 0.26 ± 0.05 V from that of the stack with no layer, for an unknown cause. So the zero of these shifts is unsure by about that much, and those from the blank were mostly more negative than the measured ones.", "threshold_shift_of_all_cells_V": {"mean": -0.872, "standard_error": 0.071, "cells": 125, "mean_from_the_stack_with_no_layer": -0.607}, "r2SCAN": {"vacuum_step_hafnia_less_silica_eV": -0.617, "slab_gap_eV": 3.198, "highest_filled_state_shares": {"Si": 0.01, "O": 0.55, "Hf": 0.04, "Lu": 0.01, "Tl": 0.4}, "lowest_empty_state_shares": {"Si": 0.02, "O": 0.31, "Hf": 0.03, "Lu": 0.01, "Tl": 0.63}, "threshold_shift_V": -1.077, "largest_force_left_eV_per_angstrom": 0.083, "dopants": {"Lu": {"effective_coordination_number": 4.45, "oxygen_bond_angstrom": 2.134, "share_of_its_oxygens_on_Si": 0.6, "share_of_its_oxygens_on_Hf": 0.4}, "Tl": {"effective_coordination_number": 4.12, "oxygen_bond_angstrom": 2.739, "share_of_its_oxygens_on_Si": 0.74, "share_of_its_oxygens_on_Hf": 0.26}}, "Si_O_Si_bridges": 43, "oxygens_on_one_Si": 10, "O_O_bonds": 0}, "structure_from_the_learned_potentials": {"cell_angstrom": [10.5, 10.5, 29.0], "elements": "Si O O O O O Si O O O O O Si Si O Si O O O Si O O O Si O Si Si Si O O Si Si O Si Si Si O O O Si Si O Si O O Si O O O O O Si O Si O O O O Si O Si O Si O O O O O O O O O O O O O O O Hf Hf O O O O O Hf Hf Hf Hf O O O O O O O Hf O Hf Hf O Hf O Hf Hf O O O O O Hf O O O O O O Hf O O O Hf O O Hf Hf O Hf O O Hf O Hf Hf O Hf O O O O O O Hf Hf Lu O Tl Tl Tl Tl Tl Tl O O Lu O O O", "tags": "11011111001111111000010010000111011000100000100000101010101000101110011111122212122121211121221121222221222111211212211212111112221221221112221111111111111111", "positions_angstrom": [[9.179, 1.571, 11.625], [1.696, 6.18, 12.913], [5.498, 1.942, 7.729], [4.366, 8.16, 12.751], [6.321, 6.905, 14.147], [3.659, 7.713, 10.059], [2.572, 6.684, 9.432], [7.641, 1.2, 11.435], [8.62, 5.064, 6.629], [3.021, 6.167, 7.935], [10.142, 0.375, 12.195], [3.806, 2.493, 14.723], [4.751, 8.179, 11.173], [3.082, 2.32, 13.324], [4.304, 5.615, 12.721], [6.892, 5.555, 14.907], [6.035, 7.143, 11.158], [2.45, 4.68, 5.726], [6.457, 4.384, 7.958], [3.416, 8.642, 6.19], [3.221, 0.674, 7.369], [7.895, 6.025, 9.307], [1.993, 8.897, 6.986], [6.089, 3.212, 6.907], [9.158, 2.762, 12.784], [8.752, 9.887, 7.251], [2.376, 6.126, 6.421], [6.188, 8.374, 7.741], [5.011, 3.895, 5.903], [3.852, 1.522, 9.82], [2.782, 5.264, 12.205], [3.739, 0.502, 11.084], [9.232, 0.253, 5.952], [7.38, 7.346, 10.221], [8.465, 3.29, 14.199], [0.744, 7.982, 7.513], [3.233, 3.182, 7.722], [9.786, 8.64, 7.424], [1.157, 7.474, 9.055], [7.53, 5.58, 7.745], [8.826, 3.444, 6.53], [0.48, 1.343, 7.569], [0.002, 1.269, 6.01], [3.533, 9.895, 5.16], [2.523, 5.477, 10.539], [3.462, 3.5, 6.122], [7.404, 2.807, 6.059], [4.726, 8.61, 7.123], [8.807, 0.345, 8.571], [3.287, 2.171, 5.216], [7.783, 4.755, 13.765], [3.953, 1.818, 8.271], [1.148, 9.26, 13.452], [2.821, 0.724, 5.763], [2.658, 3.649, 12.477], [9.991, 2.781, 5.603], [4.146, 1.454, 12.349], [9.069, 2.975, 8.072], [4.696, 6.87, 13.751], [6.768, 6.92, 7.323], [9.789, 1.638, 8.63], [0.836, 6.633, 6.583], [1.201, 0.085, 12.588], [7.237, 9.408, 7.077], [4.821, 9.812, 10.918], [9.984, 1.989, 10.215], [2.214, 10.488, 11.286], [3.229, 7.18, 5.509], [1.272, 0.677, 5.249], [8.64, 7.752, 11.081], [7.23, 2.428, 14.858], [6.595, 8.481, 9.289], [3.699, 5.309, 20.184], [0.917, 4.282, 17.726], [6.203, 8.996, 20.033], [10.069, 5.35, 23.791], [2.012, 5.356, 23.83], [7.58, 3.608, 22.022], [4.967, 3.528, 19.654], [0.864, 0.1, 23.411], [9.316, 6.56, 18.033], [10.106, 3.599, 21.834], [2.013, 8.849, 23.83], [3.711, 8.804, 20.155], [4.813, 5.362, 23.772], [10.362, 0.225, 19.768], [3.444, 8.854, 22.296], [10.367, 3.646, 19.65], [2.518, 5.37, 18.535], [6.727, 7.262, 18.264], [4.815, 1.861, 23.774], [0.976, 9.123, 19.414], [10.106, 7.102, 21.834], [4.855, 7.106, 21.813], [8.934, 1.916, 20.209], [0.87, 1.886, 19.413], [8.697, 5.357, 22.318], [3.852, 7.03, 18.174], [8.696, 1.858, 22.318], [0.864, 7.102, 23.413], [7.582, 7.109, 22.023], [6.105, 0.11, 23.406], [4.814, 8.859, 23.77], [2.569, 8.717, 18.145], [0.865, 3.601, 23.413], [2.326, 0.102, 22.012], [4.854, 3.605, 21.817], [9.022, 0.169, 18.247], [8.913, 5.366, 20.165], [6.494, 0.192, 18.1], [6.106, 3.608, 23.405], [0.245, 6.428, 15.35], [6.153, 5.299, 19.812], [7.254, 5.359, 23.835], [1.033, 5.292, 20.051], [2.328, 3.605, 22.015], [10.069, 8.858, 23.79], [7.583, 9.04, 18.661], [6.242, 1.88, 19.97], [2.015, 1.851, 23.83], [3.749, 1.885, 20.171], [6.106, 7.109, 23.402], [8.917, 3.629, 18.189], [9.654, 3.575, 15.247], [5.133, 7.162, 19.72], [10.003, 5.132, 16.471], [1.356, 6.981, 18.211], [3.445, 1.854, 22.298], [7.256, 1.861, 23.84], [7.578, 0.111, 22.024], [7.624, 5.355, 18.45], [7.253, 8.861, 23.836], [3.444, 5.357, 22.298], [4.883, 0.179, 19.666], [2.325, 7.104, 22.011], [8.696, 8.86, 22.316], [8.979, 8.743, 20.103], [3.679, 10.43, 18.113], [3.808, 3.803, 17.947], [4.853, 0.108, 21.817], [10.073, 1.851, 23.786], [10.104, 0.098, 21.831], [10.419, 7.038, 19.651], [7.673, 1.867, 18.607], [1.787, 7.635, 14.659], [6.432, 3.432, 17.955], [8.809, 8.424, 13.299], [10.085, 5.503, 11.516], [2.238, 1.872, 17.188], [10.495, 0.031, 15.701], [6.451, 0.335, 13.432], [6.384, 3.438, 11.111], [1.79, 9.047, 16.38], [5.525, 4.854, 15.323], [5.347, 3.041, 16.036], [7.858, 5.579, 16.236], [1.751, 1.374, 13.443], [3.738, 7.034, 14.991]]}, "structure_after_r2SCAN": {"cell_angstrom": [10.5, 10.5, 29.0], "elements": "Si O O O O O Si O O O O O Si Si O Si O O O Si O O O Si O Si Si Si O O Si Si O Si Si Si O O O Si Si O Si O O Si O O O O O Si O Si O O O O Si O Si O Si O O O O O O O O O O O O O O O Hf Hf O O O O O Hf Hf Hf Hf O O O O O O O Hf O Hf Hf O Hf O Hf Hf O O O O O Hf O O O O O O Hf O O O Hf O O Hf Hf O Hf O O Hf O Hf Hf O Hf O O O O O O Hf Hf Lu O Tl Tl Tl Tl Tl Tl O O Lu O O O", "tags": "11011111001111111000010010000111011000100000100000101010101000101110011111122212122121211121221121222221222111211212211212111112221221221112221111111111111111", "positions_angstrom": [[9.096, 1.444, 11.498], [1.582, 6.005, 12.754], [5.498, 1.942, 7.729], [4.236, 8.001, 12.726], [6.188, 6.716, 13.994], [3.553, 7.622, 10.071], [2.489, 6.611, 9.414], [7.553, 1.156, 11.225], [8.62, 5.064, 6.629], [3.021, 6.167, 7.935], [9.994, 0.165, 11.976], [3.516, 2.379, 14.642], [4.651, 8.075, 11.163], [2.877, 2.158, 13.211], [4.187, 5.446, 12.545], [6.76, 5.34, 14.689], [5.947, 7.072, 11.084], [2.45, 4.68, 5.726], [6.457, 4.384, 7.958], [3.416, 8.642, 6.19], [3.221, 0.674, 7.369], [7.894, 6.02, 9.301], [1.993, 8.897, 6.986], [6.089, 3.212, 6.907], [9.097, 2.549, 12.712], [8.752, 9.887, 7.251], [2.376, 6.126, 6.421], [6.188, 8.374, 7.741], [5.011, 3.895, 5.903], [3.871, 1.471, 9.81], [2.664, 5.081, 12.055], [3.649, 0.397, 11.016], [9.232, 0.253, 5.952], [7.334, 7.315, 10.227], [8.34, 3.089, 14.07], [0.744, 7.982, 7.513], [3.233, 3.182, 7.722], [9.786, 8.64, 7.424], [1.104, 7.438, 9.044], [7.53, 5.58, 7.745], [8.826, 3.444, 6.53], [0.48, 1.343, 7.569], [0.002, 1.269, 6.01], [3.533, 9.895, 5.16], [2.416, 5.324, 10.408], [3.462, 3.5, 6.122], [7.404, 2.807, 6.059], [4.726, 8.61, 7.123], [8.807, 0.345, 8.571], [3.287, 2.171, 5.216], [7.657, 4.535, 13.557], [3.953, 1.818, 8.271], [1.043, 9.053, 13.176], [2.821, 0.724, 5.763], [2.506, 3.472, 12.321], [9.991, 2.781, 5.603], [4.002, 1.285, 12.334], [9.069, 2.975, 8.072], [4.556, 6.645, 13.645], [6.768, 6.92, 7.323], [9.789, 1.638, 8.63], [0.836, 6.633, 6.583], [1.058, -0.089, 12.368], [7.237, 9.408, 7.077], [4.734, 9.704, 10.896], [9.996, 1.981, 10.2], [2.109, 10.4, 11.088], [3.229, 7.18, 5.509], [1.272, 0.677, 5.249], [8.55, 7.684, 11.159], [7.101, 2.225, 14.702], [6.61, 8.478, 9.287], [3.565, 5.146, 19.877], [0.82, 4.133, 17.427], [6.079, 8.861, 19.73], [9.936, 5.2, 23.487], [1.878, 5.206, 23.526], [7.446, 3.458, 21.718], [4.841, 3.378, 19.374], [0.73, -0.049, 23.107], [9.197, 6.414, 17.76], [9.973, 3.45, 21.53], [1.88, 8.7, 23.526], [3.581, 8.661, 19.845], [4.68, 5.212, 23.468], [10.226, 0.073, 19.476], [3.311, 8.705, 21.992], [10.256, 3.498, 19.374], [2.409, 5.224, 18.228], [6.616, 7.111, 17.992], [4.682, 1.712, 23.47], [0.848, 8.974, 19.121], [9.972, 6.952, 21.53], [4.721, 6.957, 21.51], [8.798, 1.751, 19.908], [0.738, 1.736, 19.163], [8.564, 5.208, 22.014], [3.741, 6.886, 17.885], [8.563, 1.708, 22.014], [0.731, 6.953, 23.109], [7.449, 6.96, 21.719], [5.971, -0.04, 23.102], [4.68, 8.71, 23.466], [2.454, 8.573, 17.874], [0.732, 3.452, 23.109], [2.192, -0.048, 21.708], [4.72, 3.455, 21.514], [8.904, 0.024, 17.934], [8.792, 5.218, 19.878], [6.362, 0.057, 17.798], [5.973, 3.459, 23.101], [0.012, 6.317, 15.04], [6.018, 5.163, 19.543], [7.12, 5.21, 23.531], [0.914, 5.152, 19.746], [2.195, 3.455, 21.712], [9.936, 8.708, 23.486], [7.453, 8.899, 18.361], [6.121, 1.732, 19.672], [1.882, 1.702, 23.526], [3.623, 1.74, 19.862], [5.973, 6.96, 23.099], [8.811, 3.486, 17.919], [9.524, 3.409, 15.102], [5.019, 7.024, 19.424], [9.88, 5.012, 16.241], [1.237, 6.829, 17.898], [3.312, 1.705, 21.994], [7.123, 1.711, 23.536], [7.445, -0.038, 21.72], [7.495, 5.194, 18.204], [7.12, 8.711, 23.532], [3.311, 5.207, 21.994], [4.757, 0.041, 19.354], [2.192, 6.955, 21.707], [8.563, 8.711, 22.013], [8.849, 8.606, 19.801], [3.562, 10.282, 17.795], [3.699, 3.631, 17.636], [4.719, -0.042, 21.513], [9.94, 1.702, 23.483], [9.971, -0.052, 21.527], [10.306, 6.9, 19.356], [7.556, 1.723, 18.311], [1.654, 7.471, 14.449], [6.319, 3.316, 17.708], [8.768, 8.185, 13.407], [9.942, 5.334, 11.487], [2.015, 1.712, 16.903], [10.359, -0.088, 15.461], [6.462, 0.138, 13.22], [6.262, 3.354, 11.024], [1.648, 8.918, 16.111], [5.386, 4.614, 15.025], [5.15, 2.858, 15.881], [7.711, 5.391, 16.01], [1.556, 1.195, 13.27], [3.569, 6.743, 14.873]]}, "run_times": ["melt and quench of 2 cells with the learned potential PET-MAD, 64 runs (158 atoms): 1,978 to 5,809 s each on 4 vCPUs (AMD EPYC, Intel Xeon).", "r²SCAN relaxation, 126 runs (158 atoms): 113 to 1,008 s each on 16 vCPUs (AMD EPYC, Intel Xeon).", "HSE06 single point, 3 runs (158 atoms): 393 to 486 s each on 16 vCPUs (AMD EPYC)."]}